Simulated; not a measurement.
{"formula": "AgCuZnSnTe4", "space_group": "I-4", "property": "point defect", "of": {"defect": "Ag vacancy"}, "method": {"name": "HSE06 supercell at one k-point, with the atoms held where r²SCAN+rVV10 left them after a search in PBEsol, and corrected for its size", "program": "VASP 6.6.1, with our DFT code for the band gap and the permittivities, and pydefect 0.10.1 for the correction", "known_error": "This sort of defect wasn't checked systematically, but donors' levels deeper than 0.1 eV were 0.3 eV from measured ones on average, and anion vacancies' 0.5 eV; those tests had no host whose gap r²SCAN closes."}, "notes": ["Charges from +1 to −1 were calculated, in a supercell of 48 atoms whose images lie 11.6 Å apart. There, at one mean-value k-point, away from Γ, VASP relaxed six defect structures with PBEsol, and then, with r²SCAN+rVV10, the best at each charge that the defect held. A relaxation stops, often at its first step in the second functional, once it is predicted to gain under 4 meV more in the first or 8 meV in the second, and that gain is counted. One that runs out of steps may have up to 50 meV left. The size correction (after Kumagai and Oba) uses a static permittivity of 10.8 to 11.4 by axis, from our DFT code's perturbation theory with r²SCAN. That functional gives this crystal next to no gap, so the permittivity is a rough one, from a coarse k-mesh that avoids the points of high symmetry, and with the response to a field in HSE06.", "A shallow level's depth isn't the hybrid's own, since the model takes its mass and permittivity from the study in r²SCAN.", "The remaining notes are on the crystal's structure and ground state.", "r²SCAN+rVV10 puts Cu's and Ag's filled d levels too high, so such a compound's gap is typically 0.6 to 1.1 eV too narrow, and can close."], "caution": "Some of these results are doubtful; see the notes after them.", "structure": {"cell": {"a": 6.198, "c": 12.423}, "sites": [["Ag", "2a", 0, 0, 0], ["Cu", "2b", 0, 0, 0.5], ["Zn", "2c", 0, 0.5, 0.25], ["Sn", "2d", 0, 0.5, 0.75], ["Te", "8g", 0.2263, 0.2468, 0.3807]], "relaxed_in": "r²SCAN+rVV10", "starting_structure": "a calculated one from the Open Quantum Materials Database"}, "values": {"host_band_gap_eV": 0.44, "stable_charges": [0, -1], "transition_levels": [{"charges": "0/-1", "above_valence_band_eV": 0.06, "below_conduction_band_eV": 0.38, "kind": "shallow acceptor"}]}, "ground_state": {"method": "r²SCAN+rVV10", "program": "our DFT code", "energy_above_hull_meV_per_atom": 26, "magnetic_order": "none"}, "notes_on_the_results": {"notes": ["VASP then ran HSE06 on two of the defect's structures and on the perfect cell, with the atoms held. Those are the states that were stable in r²SCAN or might become so, and the hybrid hasn't tested any other charge. The valence-band top is the perfect cell's highest level, moved by r²SCAN's step from its k-point to the true top, and the gap of 0.4 eV is HSE06's by our DFT code. Spin–orbit coupling is left out, and may narrow that gap by up to a few tenths of an eV.", "As the Fermi level rises through the gap, the defect's charge goes from 0 to −1. (0/−1) is shallow: no deeper state of its hole was found, and a hydrogen-like model with a calculated band mass of 0.54 free-electron masses binds it by roughly 0.059 eV. No positive state was found to be stable in the gap.", "Counting from the valence-band top, the study from r²SCAN+rVV10's energies, in the same gap, has (0/−1) shallow, about 0.059 eV from the valence-band top by a hydrogen-like model.", "At a charge of −1, its 4 nearest Te (at first 2.75 Å away) move about 0.25 Å inwards.", "In HSE06 some of the charge is in a band at a charge of 0, so that state is left out.", "These further numbers aren't settled. A state at a charge of 0 isn't counted, since some of the charge is in a band. If it is counted, then by HSE06's own states, at 0 and −1, (0/−1) lies 0.12 eV inside the valence band. The energy of so spread a hole depends on the cell. At its one k-point, the perfect crystal's highest filled level lies 0.35 eV below the valence-band top, and the hole gains up to 0.09 eV by exchange with itself.", "With so narrow a gap in r²SCAN the bands are far from parabolic, so the band mass is rough, and so is a shallow level's depth.", "In r²SCAN+rVV10 the crystal's bands meet or nearly do, so its step to the valence-band top is rough."]}, "run_times": {"this_property": ["Our DFT code, r²SCAN single point, 2 runs (8 atoms): 9 s (36 k-points) and 49 s (432 k-points) on 4 vCPUs (Intel Xeon).", "Our DFT code, r²SCAN single point with band energies, 3 runs (8 atoms): from 30 s (75 k-points, bands at 4 k-points) to 54 s (200 k-points, bands at 143 k-points) on 4 vCPUs, summing to 1.9 min.", "Our DFT code, r²SCAN single point with band energies (8 atoms, 200 k-points, bands at 476 k-points): 4 s on one H100 GPU.", "Our DFT code, HSE06 single point with band energies, 2 runs (8 atoms, 75 k-points): 65 s (bands at 3 k-points) and 1.9 min (bands at 2 k-points) on 16 vCPUs (AMD EPYC).", "Our DFT code, HSE06 single point (8 atoms, 75 k-points): 60 s on 16 vCPUs (Intel Xeon 6975P-C).", "Our DFT code, r²SCAN DFPT permittivity and Born charges with their ground state, stopped by an error (8 atoms, 32 k-points): 14 s on 16 vCPUs (AMD EPYC).", "Our DFT code, HSE06 DFPT permittivity and Born charges with their ground state (8 atoms, 32 k-points): 26 min on 16 vCPUs (Intel Xeon 6975P-C).", "Our DFT code, r²SCAN DFPT Γ-point phonons with their ground state (8 atoms, 32 k-points): 63 min on 4 vCPUs (Intel Xeon 6975P-C).", "pydefect, finite-size charge corrections, 6 runs: 2 to 3 s each on 4 vCPUs, summing to 16 s.", "Its runs, timed or not, include those on the perfect crystal, and the semilocal search for the defect's structures."]}}